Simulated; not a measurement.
{"formula": "TlGaSe2", "space_group": "I4/mcm", "property": "Bader charges", "method": {"name": "r²SCAN+rVV10, with Bader's analysis of the density", "program": "our DFT code", "known_error": "In our tests on over 100 crystals, our DFT code's and VASP's mean charges of an element differed by 0.01 e in the median, and by about 0.3 e at most, in perchlorates, where our DFT code's match a calculation with all the electrons."}, "notes": ["A Bader charge is not an oxidation state: in a salt it's usually smaller, and in an alloy it also counts how the atoms share the space.", "Our own script averages the atoms' charges, and gives any maximum of the density on a bond between two like atoms of a non-metal or metalloid to those atoms.", "The values leave out spin–orbit coupling.", "The remaining notes are on the crystal's structure and ground state.", "The measured crystal that matches it was made under high pressure, and may be only metastable at normal pressure.", "Without spin–orbit coupling, a narrow gap in r²SCAN+rVV10 of a compound of Sb, Te, Hg or Tl can be too wide as well as too narrow.", "With spin–orbit coupling a gap in r²SCAN+rVV10 is usually too narrow, so it needn't be nearer the real one than the gap without."], "values": {"mean_charges_e": {"Tl": 0.58, "Ga": 1.07, "Se": -0.82}, "mean_basin_volumes_Å3": {"Tl": 26.8, "Ga": 14.2, "Se": 31.2}}, "structure": {"cell": {"a": 8.025, "c": 6.42}, "sites": [["Tl", "4a", 0, 0, 0.25], ["Ga", "4b", 0, 0.5, 0.25], ["Se", "8h", 0.1613, 0.6613, 0]], "relaxed_in": "r²SCAN+rVV10", "starting_structure": "a measured one from the Crystallography Open Database"}, "ground_state": {"method": "r²SCAN+rVV10", "program": "our DFT code", "energy_above_hull_meV_per_atom": 0, "magnetic_order": "none"}, "run_times": {"this_property": ["Our DFT code, r²SCAN+rVV10 single point with Bader charges (8 atoms, 192 k-points): 19 s on 4 vCPUs (AMD EPYC)."]}}